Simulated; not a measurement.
{"formula": "CsAsTeO6", "space_group": "P312", "property": "refractive index and optical absorption", "method": {"name": "r²SCAN by independent particles, moved to HSE06's gap, without excitons, local fields, phonons or spin–orbit coupling", "program": "dft", "known_error": "In our tests on 54 crystals with direct gaps over 1.2 eV, it missed the refractive index measured below the gap by 3% on average, while Abbe numbers were about a quarter too high, and absorption near the edge was often only half the measured."}, "notes": ["If p, d or f levels of Te form a band edge, spin–orbit coupling mixes them, which can brighten a weak or forbidden transition, though not one that parity forbids, and can shrink the spread between polarisations.", "The remaining notes are on the crystal's structure and ground state.", "The gap in r²SCAN is typically 20 to 30% too narrow, by our tests."], "structure": {"cell": {"a": 5.029, "c": 6.883}, "sites": [["Cs", "1a", 0, 0, 0], ["As", "1d", "1/3", "2/3", 0.5], ["Te", "1f", "2/3", "1/3", 0.5], ["O", "6l", 0.0131, 0.3902, 0.6551]], "relaxed_in": "r²SCAN", "starting_structure": "a calculated one from the Alexandria database"}, "values": {"refractive_index_at_long_wavelengths": 1.73, "electronic_permittivity": 3.0, "refractive_index_at_589_nm": 1.75, "refractive_index_at_589_nm_by_polarisation": {"across c": 1.77, "along c": 1.71}, "birefringence_at_long_wavelengths": 0.056, "birefringence_at_589_nm": 0.061, "abbe_number": 45, "onset_of_direct_absorption_at_1_per_μm_eV": 5.37, "onset_above_band_gap_eV": 0.57, "onset_of_direct_absorption_at_10_per_μm_eV": 5.66, "direct_absorption_at_589_nm_per_μm": 0, "efficiency_of_an_ideal_solar_cell_0.5_μm_thick_by_direct_absorption_percent": 0.0}, "ground_state": {"method": "r²SCAN", "program": "dft", "energy_above_hull_meV_per_atom": 0, "magnetic_order": "none"}, "notes_on_the_results": {"notes": ["Every transition is moved up by 1.13 eV, which makes the least direct gap 5.08 eV, as in HSE06. The band gap in HSE06 is 4.79 eV, and without phonons nothing is absorbed between the two.", "The transition across r²SCAN's least direct gap, at Γ, is forbidden or nearly so: its Kane energy 2|p|²/m is under 0.01 eV. The first transition at that point whose mean Kane energy is 1 eV or more lies 0.41 eV higher.", "Some polarisation reaches 1 per μm at 5.32 eV, and at 5.50 eV all of them do, a spread of 0.18 eV. By axis, it is first reached at 5.32 eV across c and 5.50 eV along c.", "Up to 12 eV, the mean ε₂, smoothed by 0.1 eV, has peaks of 2.0 at 6.4 eV, 3.6 at 9.7 eV and 4.6 at 11.3 eV.", "The onsets share the error of HSE06's gap. In our tests on crystals other than halides to which it gave 4 to 6 eV, HSE06 missed 14 measured band gaps by 0.4 eV on average, nearly always too narrow, and 28 edges of absorption by as much, either way."]}, "run_times": {"this_property": ["HSE06 single point with band energies (9 atoms, 48 k-points, bands at 3 k-points): 23 s on 16 vCPUs (Intel Xeon).", "r²SCAN single point with independent-particle optics (9 atoms, 144 k-points, 70 bands, k·p interpolation between the k-points): 39 s on 4 vCPUs (Intel Xeon).", "r²SCAN single point with independent-particle optics (9 atoms, 144 k-points, 1 k-point for the optics, 18 empty bands): 18 s on 4 vCPUs (Intel Xeon).", "Together these used 9.9 vCPU-minutes."]}}